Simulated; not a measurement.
{"formula": "W4O10(PO4)", "space_group": "P2_12_12_1", "property": "relaxed structure and formation energy", "method": {"name": "r²SCAN+U (U = 3 eV on W)", "program": "dft", "known_error": "On oxides and halides with a U in our tests, it missed measured formation enthalpies by 0.03 eV per atom and volumes by 1% on average. Its competing phases and elements may have used any of our builds. Put on one zero, their energies agreed within 0.13 meV per atom in nine of ten, but about one magnetic run in fifty ended in another state."}, "notes": ["A learned potential took the relaxation's first steps, and DFT finished it. No distortion of lower symmetry was looked for, except any that an order of spins or orbitals brings, so the crystal may be unstable against one.", "The values with spin–orbit coupling rest on a further run, with no atom moved and the spins started along c. All the others leave it out.", "The hull is built from a list of measured and predicted phases of these elements, in the same method. Most of those were relaxed by a learned potential and then loosely by DFT, which in a few left the potential's cell as it was.", "The energies of the metals with a U, and of O₂, F₂ and Cl₂, each have a shift that is fitted to measured formation enthalpies.", "The states at the Fermi level are averaged over about 0.1 eV.", "A label such as W1 counts that element's sites, in the structure's order.", "The formation energy is relative to W's fitted energy, black P (measured enthalpies usually start from red P or else from white P, which lies higher) and O₂'s fitted energy.", "Our list of phases has no other structure of this formula, so none was compared.", "The formation energy isn't corrected for spin–orbit coupling.", "r²SCAN+U can choose the wrong magnetic order, or give one to a crystal that really has none."], "caution": "Some of these results are doubtful; see the notes after them.", "structure": {"cell": {"a": 5.315, "b": 6.577, "c": 29.828}, "sites": [["W", "4a", 0.2407, 0.07, 0.3723], ["W", "4a", 0.2431, 0.4123, 0.4745], ["W", "4a", 0.2448, 0.0924, 0.6783], ["W", "4a", 0.2465, 0.7572, 0.5752], ["P", "4a", 0.2339, 0.7152, 0.2866], ["O", "4a", 0.0191, 0.2627, 0.3385], ["O", "4a", 0.0225, 0.2751, 0.6553], ["O", "4a", 0.0218, 0.1117, 0.2084], ["O", "4a", 0.0273, 0.9392, 0.5486], ["O", "4a", 0.0285, 0.6055, 0.4445], ["O", "4a", 0.039, 0.1088, 0.8978], ["O", "4a", 0.0399, 0.7724, 0.0034], ["O", "4a", 0.0401, 0.4334, 0.1089], ["O", "4a", 0.0508, 0.4275, 0.7988], ["O", "4a", 0.2341, 0.2234, 0.7374], ["O", "4a", 0.2458, 0.9271, 0.6294], ["O", "4a", 0.2436, 0.5823, 0.5265], ["O", "4a", 0.2429, 0.2447, 0.4203], ["O", "4a", 0.256, 0.0923, 0.8154]], "relaxed_in": "r²SCAN+U (U = 3 eV on W)", "before_relaxation": {"source": "a measured one from the Crystallography Open Database", "space_group": "P2_12_12_1", "cell": {"a": 5.294, "b": 6.553, "c": 29.7}, "sites": [["W", "4a", 0.2399, 0.0696, 0.3721], ["W", "4a", 0.2433, 0.4119, 0.4742], ["W", "4a", 0.2452, 0.0903, 0.6783], ["W", "4a", 0.2469, 0.756, 0.5751], ["P", "4a", 0.234, 0.7163, 0.2866], ["O", "4a", 0.02, 0.264, 0.3384], ["O", "4a", 0.026, 0.278, 0.6548], ["O", "4a", 0.029, 0.118, 0.2086], ["O", "4a", 0.03, 0.944, 0.5481], ["O", "4a", 0.036, 0.608, 0.4442], ["O", "4a", 0.041, 0.114, 0.8979], ["O", "4a", 0.042, 0.775, 0.0038], ["O", "4a", 0.044, 0.44, 0.1091], ["O", "4a", 0.052, 0.426, 0.7995], ["O", "4a", 0.233, 0.22, 0.7378], ["O", "4a", 0.24, 0.925, 0.6292], ["O", "4a", 0.241, 0.58, 0.5264], ["O", "4a", 0.244, 0.245, 0.4203], ["O", "4a", 0.246, 0.091, 0.8153]]}}, "values": {"formation_energy_eV_per_atom": -2.256, "energy_above_hull_meV_per_atom": 0, "band_gap_eV": 0.0, "states_at_fermi_level_per_eV_per_atom": 0.06, "unenhanced_sommerfeld_coefficient_mJ_per_K2_per_mol_of_atoms": 0.15, "density_g_per_cm3": 6.31, "volume_Å3_per_atom": 13.72, "magnetic_order": "ferromagnetic", "kind_of_order_is_decided_in_this_method": false, "net_moment_μB_per_formula_unit": 0.96, "band_gap_with_spin_orbit_eV": 0.0, "states_at_fermi_level_with_spin_orbit_per_eV_per_atom": 0.07, "dimensions_of_bonding": 3, "is_polar": false, "nearest_neighbours_Å": {"P–O": 1.52, "W–O": 1.81}, "neighbours": {"W1, W2, W3 and W4": "6 O at 1.81 to 2.04 Å [WO₆ octahedron, uneven bonds, angles 85 to 95°]", "P": "4 O (1 at 1.52 and 3 at 1.53 Å)", "O1, O2, O4, O5, O6, O7, O8, O11, O12 and O13": "2 W at 1.81 to 2.00 Å (160 to 178° apart)", "O3, O9, O10 and O14": "1 P at 1.52 to 1.53 Å and 1 W at 1.96 to 2.04 Å (P–O–W 151 to 172°)"}, "shortest_distances_of_other_pairs_Å": {"W–W": 3.73}, "lowest_mixture_of_other_formulas": [{"formula": "W3O7(PO4)", "space_group": "P2_12_12_1", "share_of_atoms": 0.789, "formation_energy_eV_per_atom": -2.272, "structure_is_from": "the Materials Project"}, {"formula": "WO3", "space_group": "Pbcn", "share_of_atoms": 0.21, "formation_energy_eV_per_atom": -2.2, "structure_is_from": "the Materials Project"}], "energy_above_that_mixture_meV_per_atom": 0}, "measured": ["Measured at an unlisted temperature: a = 5.294 Å, b = 6.553 Å and c = 29.700 Å (Labbe et al., Journal of Solid State Chemistry, 1986; COD 1001336). The relaxed volume is 1.2% larger. In the measured cell, the relaxed fractional coordinates put every atom within 0.06 Å of its measured place.", "Measured: volume 13.56 Å³/atom (diffraction)."], "notes_on_the_results": {"notes": ["Through its 6 O, W1 shares corners with 5 W (W–O–W 160 to 175°) and 1 P. Through their 6 O, W2 and W4 each share corners with 6 W (W–O–W 160 to 178°). Through its 6 O, W3 shares corners with 3 W (W–O–W 161 to 178°) and 3 P. Through its 4 O, P shares corners with 4 W.", "The relaxed crystal is itself among the listed phases, one from the Materials Project, and the Materials Project or the COD lists a sample in its space group.", "The magnetic order is undecided, since the lowest states are too close to rank with confidence.", "Occupations of the d shells' natural orbitals, out of 1 for each spin, with U = 3 eV on W: W1, majority 0.39 × 2, 0.38, 0.37, 0.35 and minority 0.38, 0.37, 0.31, 0.30 × 2; W2, majority 0.49 × 2, 0.44, 0.37, 0.36 and minority 0.36, 0.35, 0.27, 0.25 × 2; W3, majority 0.38, 0.37, 0.36 × 2, 0.33 and minority 0.37 × 2, 0.33, 0.32 × 2; W4, majority 0.44, 0.43, 0.40, 0.37 × 2 and minority 0.37 × 2, 0.29, 0.28 × 2.", "The electrons with a U may settle in several states, and this is the lowest that a search found in this cell.", "Its Fermi level lies about 1.0 eV above a gap of about 1.2 eV, with 4 electrons between them for every 76 atoms.", "The crystal comes out as a metal with its U, which suits insulators: a U favours moments, and an order of charges or orbitals that would open a gap can be missed."]}, "run_times": {"relaxation_and_ground_state": ["The learned potential PET-MAD, first guess at the structure, which DFT may not use (76 atoms): 33 s on 4 vCPUs (AMD EPYC).", "r²SCAN+U single point, 2 runs (76 atoms, spin-polarised): 13 s (18 k-points) and 38 s (12 k-points, light settings) on one H100 GPU.", "r²SCAN+U single point, 2 runs (76 atoms, 96 k-points, spin-polarised): 36 to 38 min each on 32 vCPUs.", "r²SCAN+U single point, 4 runs (76 atoms, 12 k-points, spin-polarised, light settings): 2.9 to 6.6 min each on 16 vCPUs, summing to 21 min.", "r²SCAN+U search for the lowest filling of the orbitals (76 atoms, 9 k-points, spin-polarised, light settings): 72 min on 4 vCPUs (Intel Xeon 6975P-C).", "r²SCAN+U search for the lowest filling of the orbitals (76 atoms, 9 k-points, spin-polarised, light settings): 14 min on 16 vCPUs (Intel Xeon).", "r²SCAN+U single point, 8 runs (76 atoms): from 78 s (30 k-points, light settings) to 6.5 min (24 k-points, spin-polarised, light settings) on 4 vCPUs, summing to 30 min.", "r²SCAN+U single point, 21 runs: from 33 s (76 atoms, 24 k-points, light settings) to 11 min (76 atoms, 96 k-points, spin-polarised) on 16 vCPUs, summing to 76 min.", "r²SCAN+U single point, 6 runs (spin-polarised): from 5 s (76 atoms, 24 k-points, light settings) to 14 s (76 atoms, 96 k-points) on one H100 GPU, summing to 50 s.", "r²SCAN+U relaxation, 7 runs (76 atoms): from 1.8 min (40 k-points, spin-polarised, 2 steps) to 19 min (40 k-points, spin-polarised, 6 steps) on 16 vCPUs, summing to 51 min.", "r²SCAN+U relaxation, 2 runs (76 atoms, 96 k-points, 8 steps): 15 s each on one H100 GPU.", "r²SCAN+U relaxation, 4 runs (76 atoms, spin-polarised): from 56 min (40 k-points, 8 steps) to 4.2 h (96 k-points, 11 steps) on 32 vCPUs, summing to 10 h.", "r²SCAN+U single point with band energies, 2 runs (76 atoms, 96 k-points, spin-polarised): 11 s (bands at 6 k-points) and 17 s (bands at 69 k-points) on one H100 GPU.", "r²SCAN+U single point with band energies (76 atoms, 96 k-points, bands at 24 k-points, spin-polarised): 6.4 min on 16 vCPUs (Intel Xeon).", "r²SCAN+U single point with density of states (76 atoms, 30 k-points, 240-point k-mesh for the density of states, spin-polarised): 14 s on one H100 GPU.", "r²SCAN+U+SOC single point with density of states (76 atoms, 30 k-points, 240-point k-mesh for the density of states): 9.0 min on 16 vCPUs (Intel Xeon 6975P-C).", "Together these used 428 vCPU-hours and 2.9 min of an H100."]}}